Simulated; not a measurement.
{"series": "H beside an impurity on one Si site of Si (at Si85) in a stack of SiO₂ on Si(001) (model 3), by the impurity", "what_changes": "the impurity", "about": "These values are gathered from the members' own records, and the series may have further members that aren't given here. A pair of members is compared in the methods that have both. The methods disagree on it if two put it in opposite orders, each by more than any stated margin, and it's otherwise too close to tell if one is within that margin. Signs are counted likewise. A percentage is null where the mean size is within the margin. Agreement between methods doesn't show that they're right.", "quantities": [{"quantity": "the binding energy against the free atoms or radicals, in eV, with the Fermi level at mid-gap in Si", "methods_and_checks": ["Plane-wave PAW DFT, with waves that fade out about a cutoff of 510 eV and end at 561, the one k-point (¼, ¼, ¼) and 0.01 eV of Gaussian smearing. The meta-GGA r²SCAN and the screened hybrid HSE06 each relaxed all the atoms, at a fixed lattice. The learned potential PET-MAD proposed the forms. Each defect is in its lowest held charge, and a group such as OH is whole unless a note says otherwise. A layer's band edges are calculated apart, in the same functional on a k-mesh, and lined up by the potential at its inner atoms. They are the bulk material's, and lack a thin layer's confinement, though a monolayer's are those of the lone sheet. A crystal's have r²SCAN's shift from spin–orbit coupling, which nothing else has, and a glass's lie in the tails of its bands. Against 10 measured activation energies of H₂'s reaction with dangling bonds and of the H's loss, with zero-point terms, HSE06 was 0.35 eV off on average (16% of their size). That missed our marks, but beat predicting no change between like cases. The others' mean misses were: HISS 0.36 eV (17%), r²SCAN 0.39 eV (18%). At the Si and Ge of a channel, its barriers counted from H₂ in the gas were on average 0.33 eV too low (21%), and its energies to free an H atom 0.48 eV too high (18%). Some of the measured barriers count from H₂ dissolved in the oxide, which could move that first error by 0.1 eV (6%) either way. Those are all in Si, SiGe, SiC or SiO₂, and no other material's, passivant's or step's energy was checked. r²SCAN's anharmonic X–H stretches were on average 2.6% from 12 measured ones, some of them on free surfaces. That failed our check, as it did no better between like cases than predicting no change. Against 10 measured levels of dangling bonds at Si and SiC under SiO₂, HSE06 was 0.58 eV off on average (28% of the gap). That failed our check, as it did no better between like cases than predicting no change. On Si its +1/0 levels were on average 0.31 eV too low (28%), and its 0/−1 levels 0.13 eV too high (12%). On SiC those of a C adatom over a second-layer C, which may not be the measured centre, were 2.01 eV too high (62%). Against 46 measured levels of main-group defects in bulk crystals, placed in the middle of such stacks' channels, HSE06 gave a value for 43, and was 0.13 eV off on average (7% of the gap). That missed our marks, but beat predicting no change between like cases. Against 24 measured levels of transition metals placed likewise, HSE06 was 0.18 eV off on average (13% of the gap). That passed our check. Against 9 measured levels in insulators, which are less surely assigned, HSE06 gave a value for 7, and was 0.54 eV off on average (8% of the insulator's calculated gap), mostly too low. That missed our marks, but beat predicting no change between like cases. Against 36 measured valence offsets at insulators, HSE06 was 0.73 eV off on average (36% of their size), mostly too low. That missed our marks, but beat predicting no change between like cases. HSE06's isotropic hyperfine couplings were a median of 22% from 9 measured ones. That missed our marks, but beat predicting no change between like cases. For SiO₂ on Si(001) (model 3), the HSE06 barrier for holes from Si into amorphous SiO₂, as a mean over its interfaces, is 0.69 eV (15%) under the median of 4 laboratories' measurements. For SiO₂ on Si(001) (model 3), the HSE06 barrier for electrons from the valence edge of Si into amorphous SiO₂, as a mean over its interfaces, is 0.55 eV (13%) under the median of 2 laboratories' measurements. On SiO₂ on Si(001) (model 3): The disorder of so small a cell leaves a built-in field of about 0.5 V/nm in the film, in HSE06, which shifts its levels with depth."], "members": [{"member": "B", "note": "At mid-gap HSE06 has the charge −1 when bare, and 0 with the passivant. Bare: In HSE06's charge 0 the unpaired carrier is diffuse, with 36% of its spin near the defect and at most 8% on any atom, and the level 0/−1 lies near or past a band edge. So that may be a shallow state which this small cell confines, and whose depth it can't give.", "HSE06": 2.23, "HISS": 2.33, "r²SCAN": 2.29}, {"member": "C", "HSE06": 2.1, "HISS": 2.32, "r²SCAN": 2.13}, {"member": "In", "note": "At mid-gap HSE06 has the charge −1 when bare, and 0 with the passivant. In HSE06's charge −1 and −2 the passivant isn't bonded to In209, as it is in the rest. A level between the two sorts moves the passivant, which may have a barrier. Bare: In HSE06's charge 0 the unpaired carrier is diffuse, with 57% of its spin near the defect and at most 15% on any atom, and the level 0/−1 lies near or past a band edge. So that may be a shallow state which this small cell confines, and whose depth it can't give. With the passivant: In HSE06's charge −1 and −2 the defect's rebonding has left Si81 short of a bond, about 5 Å away and 3.7 Å into the Si from interface 1, Si(001) under SiO₂. In charge −1 an unpaired electron is centred there. A carrier on such an atom counts as staying at the defect, but the place given and the model of the images don't follow it there. ", "HSE06": 2.05, "HISS": 2.16, "r²SCAN": 2.06}, {"member": "N", "HSE06": 3.26, "HISS": 3.33, "r²SCAN": 3.27}, {"member": "P", "note": "At mid-gap HSE06 has the charge +1 when bare, and 0 with the passivant. Bare: In HSE06's charge 0 the unpaired carrier is diffuse, with 54% of its spin near the defect and at most 12% on any atom, and the level +1/0 lies near or past a band edge. So that may be a shallow state which this small cell confines, and whose depth it can't give.", "HSE06": 1.68, "HISS": 1.66, "r²SCAN": 1.79}, {"member": "Pt", "note": "At mid-gap HSE06 has the charge 0 when bare, and −1 with the passivant. In HSE06's charge 0 the passivant isn't bonded to Pt209, as it is in the rest. A level between the two sorts moves the passivant, which may have a barrier.", "HSE06": 2.3, "HISS": 2.35, "r²SCAN": 2.39}, {"member": "S", "note": "At mid-gap HSE06 has the charge +1 when bare, and +1 with the passivant. With the passivant: In charge −1 the atoms ended in different forms in HSE06 and r²SCAN, so part of their difference is one of structure.", "HSE06": 2.92, "HISS": 2.99, "r²SCAN": 2.91}], "agreement": {"margin": 0.05, "all methods": {"on_each_member's_sign": {"agree": 7, "disagree": 0}, "on_each_pair's_order": {"agree": 17, "disagree": 0, "too_close_to_tell": 4}}, "HISS against HSE06": {"on_each_member's_sign": {"agree": 7, "disagree": 0}, "on_each_pair's_order": {"agree": 17, "disagree": 0, "too_close_to_tell": 4}, "mean_difference": 0.0857, "mean_absolute_difference_as_percent_of_the_mean_size": 3.9, "mean_absolute_difference_in_changes_between_members_as_percent_of_their_mean_size": 13.0}, "r²SCAN against HSE06": {"on_each_member's_sign": {"agree": 7, "disagree": 0}, "on_each_pair's_order": {"agree": 20, "disagree": 0, "too_close_to_tell": 1}, "mean_difference": 0.0429, "mean_absolute_difference_as_percent_of_the_mean_size": 1.9, "mean_absolute_difference_in_changes_between_members_as_percent_of_their_mean_size": 8.5}}}, {"quantity": "the energy that passivation takes up, in eV, with atoms exchanged with their elements and the Fermi level at mid-gap in Si", "methods_and_checks": ["Plane-wave PAW DFT, with waves that fade out about a cutoff of 510 eV and end at 561, the one k-point (¼, ¼, ¼) and 0.01 eV of Gaussian smearing. The meta-GGA r²SCAN and the screened hybrid HSE06 each relaxed all the atoms, at a fixed lattice. The learned potential PET-MAD proposed the forms. Each defect is in its lowest held charge, and a group such as OH is whole unless a note says otherwise. A layer's band edges are calculated apart, in the same functional on a k-mesh, and lined up by the potential at its inner atoms. They are the bulk material's, and lack a thin layer's confinement, though a monolayer's are those of the lone sheet. A crystal's have r²SCAN's shift from spin–orbit coupling, which nothing else has, and a glass's lie in the tails of its bands. Against 10 measured activation energies of H₂'s reaction with dangling bonds and of the H's loss, with zero-point terms, HSE06 was 0.35 eV off on average (16% of their size). That missed our marks, but beat predicting no change between like cases. The others' mean misses were: HISS 0.36 eV (17%), r²SCAN 0.39 eV (18%). At the Si and Ge of a channel, its barriers counted from H₂ in the gas were on average 0.33 eV too low (21%), and its energies to free an H atom 0.48 eV too high (18%). Some of the measured barriers count from H₂ dissolved in the oxide, which could move that first error by 0.1 eV (6%) either way. Those are all in Si, SiGe, SiC or SiO₂, and no other material's, passivant's or step's energy was checked. r²SCAN's anharmonic X–H stretches were on average 2.6% from 12 measured ones, some of them on free surfaces. That failed our check, as it did no better between like cases than predicting no change. Against 10 measured levels of dangling bonds at Si and SiC under SiO₂, HSE06 was 0.58 eV off on average (28% of the gap). That failed our check, as it did no better between like cases than predicting no change. On Si its +1/0 levels were on average 0.31 eV too low (28%), and its 0/−1 levels 0.13 eV too high (12%). On SiC those of a C adatom over a second-layer C, which may not be the measured centre, were 2.01 eV too high (62%). Against 46 measured levels of main-group defects in bulk crystals, placed in the middle of such stacks' channels, HSE06 gave a value for 43, and was 0.13 eV off on average (7% of the gap). That missed our marks, but beat predicting no change between like cases. Against 24 measured levels of transition metals placed likewise, HSE06 was 0.18 eV off on average (13% of the gap). That passed our check. Against 9 measured levels in insulators, which are less surely assigned, HSE06 gave a value for 7, and was 0.54 eV off on average (8% of the insulator's calculated gap), mostly too low. That missed our marks, but beat predicting no change between like cases. Against 36 measured valence offsets at insulators, HSE06 was 0.73 eV off on average (36% of their size), mostly too low. That missed our marks, but beat predicting no change between like cases. HSE06's isotropic hyperfine couplings were a median of 22% from 9 measured ones. That missed our marks, but beat predicting no change between like cases. For SiO₂ on Si(001) (model 3), the HSE06 barrier for holes from Si into amorphous SiO₂, as a mean over its interfaces, is 0.69 eV (15%) under the median of 4 laboratories' measurements. For SiO₂ on Si(001) (model 3), the HSE06 barrier for electrons from the valence edge of Si into amorphous SiO₂, as a mean over its interfaces, is 0.55 eV (13%) under the median of 2 laboratories' measurements. On SiO₂ on Si(001) (model 3): The disorder of so small a cell leaves a built-in field of about 0.5 V/nm in the film, in HSE06, which shifts its levels with depth."], "members": [{"member": "B", "note": "At mid-gap HSE06 has the charge −1 when bare, and 0 with the passivant. Bare: In HSE06's charge 0 the unpaired carrier is diffuse, with 36% of its spin near the defect and at most 8% on any atom, and the level 0/−1 lies near or past a band edge. So that may be a shallow state which this small cell confines, and whose depth it can't give.", "HSE06": 0.03, "HISS": -0.07, "r²SCAN": 0.05}, {"member": "C", "HSE06": 0.16, "HISS": -0.06, "r²SCAN": 0.21}, {"member": "In", "note": "At mid-gap HSE06 has the charge −1 when bare, and 0 with the passivant. In HSE06's charge −1 and −2 the passivant isn't bonded to In209, as it is in the rest. A level between the two sorts moves the passivant, which may have a barrier. Bare: In HSE06's charge 0 the unpaired carrier is diffuse, with 57% of its spin near the defect and at most 15% on any atom, and the level 0/−1 lies near or past a band edge. So that may be a shallow state which this small cell confines, and whose depth it can't give. With the passivant: In HSE06's charge −1 and −2 the defect's rebonding has left Si81 short of a bond, about 5 Å away and 3.7 Å into the Si from interface 1, Si(001) under SiO₂. In charge −1 an unpaired electron is centred there. A carrier on such an atom counts as staying at the defect, but the place given and the model of the images don't follow it there. ", "HSE06": 0.21, "HISS": 0.1, "r²SCAN": 0.27}, {"member": "N", "HSE06": -0.99, "HISS": -1.07, "r²SCAN": -0.93}, {"member": "P", "note": "At mid-gap HSE06 has the charge +1 when bare, and 0 with the passivant. Bare: In HSE06's charge 0 the unpaired carrier is diffuse, with 54% of its spin near the defect and at most 12% on any atom, and the level +1/0 lies near or past a band edge. So that may be a shallow state which this small cell confines, and whose depth it can't give.", "HSE06": 0.59, "HISS": 0.6, "r²SCAN": 0.54}, {"member": "Pt", "note": "At mid-gap HSE06 has the charge 0 when bare, and −1 with the passivant. In HSE06's charge 0 the passivant isn't bonded to Pt209, as it is in the rest. A level between the two sorts moves the passivant, which may have a barrier.", "HSE06": -0.03, "HISS": -0.09, "r²SCAN": -0.06}, {"member": "S", "note": "At mid-gap HSE06 has the charge +1 when bare, and +1 with the passivant. With the passivant: In charge −1 the atoms ended in different forms in HSE06 and r²SCAN, so part of their difference is one of structure.", "HSE06": -0.65, "HISS": -0.73, "r²SCAN": -0.58}], "agreement": {"margin": 0.05, "all methods": {"on_each_member's_sign": {"agree": 4, "disagree": 1, "too_close_to_tell": 2}, "on_each_pair's_order": {"agree": 17, "disagree": 0, "too_close_to_tell": 4}}, "HISS against HSE06": {"on_each_member's_sign": {"agree": 4, "disagree": 1, "too_close_to_tell": 2}, "on_each_pair's_order": {"agree": 17, "disagree": 0, "too_close_to_tell": 4}, "mean_difference": -0.0914, "mean_absolute_difference_as_percent_of_the_mean_size": 24.8, "mean_absolute_difference_in_changes_between_members_as_percent_of_their_mean_size": 12.2}, "r²SCAN against HSE06": {"on_each_member's_sign": {"agree": 5, "disagree": 0, "too_close_to_tell": 2}, "on_each_pair's_order": {"agree": 20, "disagree": 0, "too_close_to_tell": 1}, "mean_difference": 0.0257, "mean_absolute_difference_as_percent_of_the_mean_size": 12.8, "mean_absolute_difference_in_changes_between_members_as_percent_of_their_mean_size": 8.7}}}, {"quantity": "the level 0/−1 with the passivant, in eV over the valence edge of Si", "methods_and_checks": ["Plane-wave PAW DFT, with waves that fade out about a cutoff of 510 eV and end at 561, the one k-point (¼, ¼, ¼) and 0.01 eV of Gaussian smearing. The meta-GGA r²SCAN and the screened hybrid HSE06 each relaxed all the atoms, at a fixed lattice. The learned potential PET-MAD proposed the forms. Each defect is in its lowest held charge, and a group such as OH is whole unless a note says otherwise. A layer's band edges are calculated apart, in the same functional on a k-mesh, and lined up by the potential at its inner atoms. They are the bulk material's, and lack a thin layer's confinement, though a monolayer's are those of the lone sheet. A crystal's have r²SCAN's shift from spin–orbit coupling, which nothing else has, and a glass's lie in the tails of its bands. Against 10 measured activation energies of H₂'s reaction with dangling bonds and of the H's loss, with zero-point terms, HSE06 was 0.35 eV off on average (16% of their size). That missed our marks, but beat predicting no change between like cases. The others' mean misses were: HISS 0.36 eV (17%), r²SCAN 0.39 eV (18%). At the Si and Ge of a channel, its barriers counted from H₂ in the gas were on average 0.33 eV too low (21%), and its energies to free an H atom 0.48 eV too high (18%). Some of the measured barriers count from H₂ dissolved in the oxide, which could move that first error by 0.1 eV (6%) either way. Those are all in Si, SiGe, SiC or SiO₂, and no other material's, passivant's or step's energy was checked. r²SCAN's anharmonic X–H stretches were on average 2.6% from 12 measured ones, some of them on free surfaces. That failed our check, as it did no better between like cases than predicting no change. Against 10 measured levels of dangling bonds at Si and SiC under SiO₂, HSE06 was 0.58 eV off on average (28% of the gap). That failed our check, as it did no better between like cases than predicting no change. On Si its +1/0 levels were on average 0.31 eV too low (28%), and its 0/−1 levels 0.13 eV too high (12%). On SiC those of a C adatom over a second-layer C, which may not be the measured centre, were 2.01 eV too high (62%). Against 46 measured levels of main-group defects in bulk crystals, placed in the middle of such stacks' channels, HSE06 gave a value for 43, and was 0.13 eV off on average (7% of the gap). That missed our marks, but beat predicting no change between like cases. Against 24 measured levels of transition metals placed likewise, HSE06 was 0.18 eV off on average (13% of the gap). That passed our check. Against 9 measured levels in insulators, which are less surely assigned, HSE06 gave a value for 7, and was 0.54 eV off on average (8% of the insulator's calculated gap), mostly too low. That missed our marks, but beat predicting no change between like cases. Against 36 measured valence offsets at insulators, HSE06 was 0.73 eV off on average (36% of their size), mostly too low. That missed our marks, but beat predicting no change between like cases. HSE06's isotropic hyperfine couplings were a median of 22% from 9 measured ones. That missed our marks, but beat predicting no change between like cases. For SiO₂ on Si(001) (model 3), the HSE06 barrier for holes from Si into amorphous SiO₂, as a mean over its interfaces, is 0.69 eV (15%) under the median of 4 laboratories' measurements. For SiO₂ on Si(001) (model 3), the HSE06 barrier for electrons from the valence edge of Si into amorphous SiO₂, as a mean over its interfaces, is 0.55 eV (13%) under the median of 2 laboratories' measurements. On SiO₂ on Si(001) (model 3): The disorder of so small a cell leaves a built-in field of about 0.5 V/nm in the film, in HSE06, which shifts its levels with depth."], "members": [{"member": "B", "note": "Bare: In HSE06's charge 0 the unpaired carrier is diffuse, with 36% of its spin near the defect and at most 8% on any atom, and the level 0/−1 lies near or past a band edge. So that may be a shallow state which this small cell confines, and whose depth it can't give.", "HSE06": 1.0, "TASK": 0.74, "r²SCAN": 0.68}, {"member": "C", "HSE06": 0.85, "HISS": 1.17, "TASK": 0.66, "r²SCAN": 0.6}, {"member": "In", "note": "In HSE06 these two charges are never the lowest together. In HSE06's charge −1 and −2 the passivant isn't bonded to In209, as it is in the rest. A level between the two sorts moves the passivant, which may have a barrier. Bare: In HSE06's charge 0 the unpaired carrier is diffuse, with 57% of its spin near the defect and at most 15% on any atom, and the level 0/−1 lies near or past a band edge. So that may be a shallow state which this small cell confines, and whose depth it can't give. With the passivant: In HSE06's charge −1 and −2 the defect's rebonding has left Si81 short of a bond, about 5 Å away and 3.7 Å into the Si from interface 1, Si(001) under SiO₂. In charge −1 an unpaired electron is centred there. A carrier on such an atom counts as staying at the defect, but the place given and the model of the images don't follow it there. ", "HSE06": 1.78, "HISS": 2.03, "TASK": 1.6, "r²SCAN": 1.42}, {"member": "Pt", "note": "In HSE06's charge 0 the passivant isn't bonded to Pt209, as it is in the rest. A level between the two sorts moves the passivant, which may have a barrier.", "HSE06": 0.4, "HISS": 0.6, "TASK": 0.35, "r²SCAN": 0.26}, {"member": "S", "note": "With the passivant: In charge −1 the atoms ended in different forms in HSE06 and r²SCAN, so part of their difference is one of structure.", "HSE06": 1.25, "HISS": 1.52, "r²SCAN": 0.99}]}, {"quantity": "the level −1/−2 with the passivant, in eV over the valence edge of Si", "methods_and_checks": ["Plane-wave PAW DFT, with waves that fade out about a cutoff of 510 eV and end at 561, the one k-point (¼, ¼, ¼) and 0.01 eV of Gaussian smearing. The meta-GGA r²SCAN and the screened hybrid HSE06 each relaxed all the atoms, at a fixed lattice. The learned potential PET-MAD proposed the forms. Each defect is in its lowest held charge, and a group such as OH is whole unless a note says otherwise. A layer's band edges are calculated apart, in the same functional on a k-mesh, and lined up by the potential at its inner atoms. They are the bulk material's, and lack a thin layer's confinement, though a monolayer's are those of the lone sheet. A crystal's have r²SCAN's shift from spin–orbit coupling, which nothing else has, and a glass's lie in the tails of its bands. Against 10 measured activation energies of H₂'s reaction with dangling bonds and of the H's loss, with zero-point terms, HSE06 was 0.35 eV off on average (16% of their size). That missed our marks, but beat predicting no change between like cases. The others' mean misses were: HISS 0.36 eV (17%), r²SCAN 0.39 eV (18%). At the Si and Ge of a channel, its barriers counted from H₂ in the gas were on average 0.33 eV too low (21%), and its energies to free an H atom 0.48 eV too high (18%). Some of the measured barriers count from H₂ dissolved in the oxide, which could move that first error by 0.1 eV (6%) either way. Those are all in Si, SiGe, SiC or SiO₂, and no other material's, passivant's or step's energy was checked. r²SCAN's anharmonic X–H stretches were on average 2.6% from 12 measured ones, some of them on free surfaces. That failed our check, as it did no better between like cases than predicting no change. Against 10 measured levels of dangling bonds at Si and SiC under SiO₂, HSE06 was 0.58 eV off on average (28% of the gap). That failed our check, as it did no better between like cases than predicting no change. On Si its +1/0 levels were on average 0.31 eV too low (28%), and its 0/−1 levels 0.13 eV too high (12%). On SiC those of a C adatom over a second-layer C, which may not be the measured centre, were 2.01 eV too high (62%). Against 46 measured levels of main-group defects in bulk crystals, placed in the middle of such stacks' channels, HSE06 gave a value for 43, and was 0.13 eV off on average (7% of the gap). That missed our marks, but beat predicting no change between like cases. Against 24 measured levels of transition metals placed likewise, HSE06 was 0.18 eV off on average (13% of the gap). That passed our check. Against 9 measured levels in insulators, which are less surely assigned, HSE06 gave a value for 7, and was 0.54 eV off on average (8% of the insulator's calculated gap), mostly too low. That missed our marks, but beat predicting no change between like cases. Against 36 measured valence offsets at insulators, HSE06 was 0.73 eV off on average (36% of their size), mostly too low. That missed our marks, but beat predicting no change between like cases. HSE06's isotropic hyperfine couplings were a median of 22% from 9 measured ones. That missed our marks, but beat predicting no change between like cases. For SiO₂ on Si(001) (model 3), the HSE06 barrier for holes from Si into amorphous SiO₂, as a mean over its interfaces, is 0.69 eV (15%) under the median of 4 laboratories' measurements. For SiO₂ on Si(001) (model 3), the HSE06 barrier for electrons from the valence edge of Si into amorphous SiO₂, as a mean over its interfaces, is 0.55 eV (13%) under the median of 2 laboratories' measurements. On SiO₂ on Si(001) (model 3): The disorder of so small a cell leaves a built-in field of about 0.5 V/nm in the film, in HSE06, which shifts its levels with depth."], "members": [{"member": "B", "note": "Bare: In HSE06's charge 0 the unpaired carrier is diffuse, with 36% of its spin near the defect and at most 8% on any atom, and the level 0/−1 lies near or past a band edge. So that may be a shallow state which this small cell confines, and whose depth it can't give.", "HSE06": 1.48, "HISS": 1.92, "TASK": 1.39}, {"member": "In", "note": "In HSE06 these two charges are never the lowest together. In HSE06's charge −1 and −2 the passivant isn't bonded to In209, as it is in the rest. A level between the two sorts moves the passivant, which may have a barrier. Bare: In HSE06's charge 0 the unpaired carrier is diffuse, with 57% of its spin near the defect and at most 15% on any atom, and the level 0/−1 lies near or past a band edge. So that may be a shallow state which this small cell confines, and whose depth it can't give. With the passivant: In HSE06's charge −1 and −2 the defect's rebonding has left Si81 short of a bond, about 5 Å away and 3.7 Å into the Si from interface 1, Si(001) under SiO₂. In charge −1 an unpaired electron is centred there. A carrier on such an atom counts as staying at the defect, but the place given and the model of the images don't follow it there. ", "HSE06": 1.09, "HISS": 1.44, "TASK": 0.94, "r²SCAN": 0.87}, {"member": "Pt", "note": "In HSE06's charge 0 the passivant isn't bonded to Pt209, as it is in the rest. A level between the two sorts moves the passivant, which may have a barrier.", "HSE06": 1.37, "HISS": 1.61}]}, {"quantity": "the level +1/0 with the passivant, in eV over the valence edge of Si", "methods_and_checks": ["Plane-wave PAW DFT, with waves that fade out about a cutoff of 510 eV and end at 561, the one k-point (¼, ¼, ¼) and 0.01 eV of Gaussian smearing. The meta-GGA r²SCAN and the screened hybrid HSE06 each relaxed all the atoms, at a fixed lattice. The learned potential PET-MAD proposed the forms. Each defect is in its lowest held charge, and a group such as OH is whole unless a note says otherwise. A layer's band edges are calculated apart, in the same functional on a k-mesh, and lined up by the potential at its inner atoms. They are the bulk material's, and lack a thin layer's confinement, though a monolayer's are those of the lone sheet. A crystal's have r²SCAN's shift from spin–orbit coupling, which nothing else has, and a glass's lie in the tails of its bands. Against 10 measured activation energies of H₂'s reaction with dangling bonds and of the H's loss, with zero-point terms, HSE06 was 0.35 eV off on average (16% of their size). That missed our marks, but beat predicting no change between like cases. The others' mean misses were: HISS 0.36 eV (17%), r²SCAN 0.39 eV (18%). At the Si and Ge of a channel, its barriers counted from H₂ in the gas were on average 0.33 eV too low (21%), and its energies to free an H atom 0.48 eV too high (18%). Some of the measured barriers count from H₂ dissolved in the oxide, which could move that first error by 0.1 eV (6%) either way. Those are all in Si, SiGe, SiC or SiO₂, and no other material's, passivant's or step's energy was checked. r²SCAN's anharmonic X–H stretches were on average 2.6% from 12 measured ones, some of them on free surfaces. That failed our check, as it did no better between like cases than predicting no change. Against 10 measured levels of dangling bonds at Si and SiC under SiO₂, HSE06 was 0.58 eV off on average (28% of the gap). That failed our check, as it did no better between like cases than predicting no change. On Si its +1/0 levels were on average 0.31 eV too low (28%), and its 0/−1 levels 0.13 eV too high (12%). On SiC those of a C adatom over a second-layer C, which may not be the measured centre, were 2.01 eV too high (62%). Against 46 measured levels of main-group defects in bulk crystals, placed in the middle of such stacks' channels, HSE06 gave a value for 43, and was 0.13 eV off on average (7% of the gap). That missed our marks, but beat predicting no change between like cases. Against 24 measured levels of transition metals placed likewise, HSE06 was 0.18 eV off on average (13% of the gap). That passed our check. Against 9 measured levels in insulators, which are less surely assigned, HSE06 gave a value for 7, and was 0.54 eV off on average (8% of the insulator's calculated gap), mostly too low. That missed our marks, but beat predicting no change between like cases. Against 36 measured valence offsets at insulators, HSE06 was 0.73 eV off on average (36% of their size), mostly too low. That missed our marks, but beat predicting no change between like cases. HSE06's isotropic hyperfine couplings were a median of 22% from 9 measured ones. That missed our marks, but beat predicting no change between like cases. For SiO₂ on Si(001) (model 3), the HSE06 barrier for holes from Si into amorphous SiO₂, as a mean over its interfaces, is 0.69 eV (15%) under the median of 4 laboratories' measurements. For SiO₂ on Si(001) (model 3), the HSE06 barrier for electrons from the valence edge of Si into amorphous SiO₂, as a mean over its interfaces, is 0.55 eV (13%) under the median of 2 laboratories' measurements. On SiO₂ on Si(001) (model 3): The disorder of so small a cell leaves a built-in field of about 0.5 V/nm in the film, in HSE06, which shifts its levels with depth."], "members": [{"member": "C", "HSE06": -0.02, "HISS": 0.06, "TASK": -0.3, "r²SCAN": -0.27}, {"member": "P", "note": "In HSE06 these two charges are never the lowest together. Bare: In HSE06's charge 0 the unpaired carrier is diffuse, with 54% of its spin near the defect and at most 12% on any atom, and the level +1/0 lies near or past a band edge. So that may be a shallow state which this small cell confines, and whose depth it can't give.", "HSE06": -0.01, "HISS": 0.12, "TASK": -0.18, "r²SCAN": -0.09}, {"member": "Pt", "note": "In HSE06's charge 0 the passivant isn't bonded to Pt209, as it is in the rest. A level between the two sorts moves the passivant, which may have a barrier.", "HSE06": 0.31, "HISS": 0.44, "TASK": 0.06, "r²SCAN": 0.08}, {"member": "S", "note": "With the passivant: In charge −1 the atoms ended in different forms in HSE06 and r²SCAN, so part of their difference is one of structure.", "HISS": 1.49, "TASK": 1.0, "r²SCAN": 0.86}]}]}